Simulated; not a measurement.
{"formula": "AgCuFeO4", "space_group": "C2/m", "property": "relaxed structure and formation energy", "method": {"name": "r²SCAN+U (U = 2.5 eV on Fe)", "program": "dft", "known_error": "On oxides and halides with a U in our tests, it missed measured formation enthalpies by 0.03 eV per atom and volumes by 1% on average. Its competing phases and elements may have used any of our builds. Put on one zero, their energies agreed within 0.13 meV per atom in nine of ten, but about one magnetic run in fifty ended in another state."}, "notes": ["A learned potential took the relaxation's first steps, and DFT finished it. No distortion of lower symmetry was looked for, except any that an order of spins or orbitals brings, so the crystal may be unstable against one.", "The hull is built from a list of measured and predicted phases of these elements, in the same method. Most of those were relaxed by a learned potential and then loosely by DFT, which in a few left the potential's cell as it was.", "The energies of the metals with a U, and of O₂, F₂ and Cl₂, each have a shift that is fitted to measured formation enthalpies.", "A label such as Cu1 counts that element's sites, in the structure's order.", "The formation energy is relative to fcc Ag, fcc Cu, Fe's fitted energy and O₂'s fitted energy.", "Our list of phases has no other structure of this formula, so none was compared.", "r²SCAN binds monovalent Cu in oxides too weakly against divalent Cu and the metal, by about 0.1 eV for each Cu atom in our test against measurement. So it makes Cu₂O unstable against CuO and Cu, though the real one is stable.", "Its gap is called direct or indirect in the zone of the magnetic cell, which is twice as large as the crystal's primitive cell and folds its bands.", "In our tests on oxides, the gap in r²SCAN with a U missed measured ones by 0.5 eV on average, and was about as often too wide as too narrow.", "r²SCAN+U can choose the wrong magnetic order, or give one to a crystal that really has none."], "caution": "Some of these results are doubtful; see the notes after them.", "values": {"formation_energy_eV_per_atom": -0.838, "energy_above_hull_meV_per_atom": 104, "band_gap_eV": 0.3, "gap_is_direct": false, "least_direct_gap_eV": 0.46, "density_g_per_cm3": 5.91, "volume_Å3_per_atom": 11.69, "magnetic_order": "antiferromagnetic", "kind_of_order_is_decided_in_this_method": true, "net_moment_μB_per_formula_unit": 0.0, "dimensions_of_bonding": 3, "is_polar": false, "nearest_neighbours_Å": {"Cu–O": 1.86, "Fe–O": 1.87, "Ag–O": 2.17}, "neighbours": {"Ag": "4 O (1 at 2.17, 1 at 2.20 and 2 at 2.22 Å) and 1 Ag at 3.04 Å [AgO₄, with angles of 91, 99, 109 and 124°]", "Cu1": "6 O (4 at 1.87 and 2 at 2.53 Å) [CuO₄ square, angles 79 to 101°]", "Cu2": "4 O at 1.86 Å [CuO₄ square, angles 79 to 101°]", "Fe": "6 O (2 at 1.87, 2 at 1.88 and 2 at 2.20 Å) [FeO₆ octahedron, uneven bonds, angles 80 to 100°]", "O1": "2 Fe at 1.88 Å (99° apart), 1 Ag at 2.17 Å and 1 Cu at 2.53 Å", "O2": "2 Fe at 1.87 Å (100° apart) and 1 Ag at 2.20 Å", "O3": "2 Cu at 1.86 and 1.87 Å (95° apart), 1 Fe at 2.20 Å and 1 Ag at 2.22 Å"}, "shortest_distances_of_other_pairs_Å": {"Cu–Cu": 2.75, "Fe–Fe": 2.87, "Cu–Fe": 3.21, "Ag–Cu": 3.25, "Ag–Fe": 3.39}, "lowest_mixture_of_other_formulas": [{"formula": "AgCuO2", "space_group": "P6_3/mmc", "share_of_atoms": 0.571, "formation_energy_eV_per_atom": -0.585}, {"formula": "Fe2O3", "space_group": "R-3c", "share_of_atoms": 0.357, "formation_energy_eV_per_atom": -1.703, "structure_is_from": "the Materials Project"}, {"formula": "O2", "share_of_atoms": 0.071}], "energy_above_that_mixture_meV_per_atom": 104}, "structure": {"cell": {"a": 11.475, "b": 5.745, "c": 5.504, "beta": 115.52}, "sites": [["Ag", "4i", 0.4018, 0, 0.6167], ["Cu", "2a", 0, 0, 0], ["Cu", "2c", 0, 0, 0.5], ["Fe", "4e", 0.25, 0.25, 0], ["O", "4i", 0.2441, 0, 0.2157], ["O", "4i", 0.2639, 0, 0.7959], ["O", "8j", 0.0391, 0.2071, 0.7846]], "relaxed_in": "r²SCAN+U (U = 2.5 eV on Fe)", "before_relaxation": {"source": "a calculated one, made by putting other elements into a structure from the Materials Project or the Crystallography Open Database and relaxing it with the learned potential PET-OMat", "space_group": "Imma", "cell": {"a": 5.646, "b": 5.98, "c": 10.103}, "sites": [["Ag", "4e", 0, 0.25, 0.6539], ["Cu", "4c", 0.25, 0.25, 0.25], ["Fe", "4a", 0, 0, 0], ["O", "8h", 0, 0.0482, 0.2131], ["O", "8i", 0.2203, 0.25, 0.9919]]}}, "notes_on_the_results": {"notes": ["The crystal's relaxation began in space group Imma with 14 atoms in the primitive cell, and didn't keep that symmetry.", "Through its 4 O, Ag shares corners with 5 Cu and 6 Fe. Through its 6 O, Cu1 shares edges with 2 Cu and 4 Fe, and corners with 6 Ag. Through its 4 O, Cu2 shares edges with 2 Cu, and corners with 4 Ag and 4 Fe. Through its 6 O, Fe shares edges with 2 Cu and 2 Fe, and corners with 6 Ag and 2 Cu.", "The AgCuO₂ in the mixture lies 28 meV per atom below a measured form, which is in space group C2/m (COD 1509290).", "Occupations of the d shells' natural orbitals, out of 1 for each spin, with U = 2.5 eV on Fe: Fe, majority 0.99 × 3, 0.98, 0.76 and minority 0.36, 0.27, 0.17, 0.15, 0.14.", "The electrons with a U may settle in several states, and this is the lowest that a search found in this cell."]}, "run_times": {"relaxation_and_ground_state": ["The learned potential PET-OMat, first guess at the structure, which DFT may not use (14 atoms): 6 s on 4 vCPUs (Intel Xeon).", "r²SCAN+U single point, 13 runs: from 10 s (14 atoms, 72 k-points, spin-polarised) to 22 s (14 atoms, 6×6×6 k-mesh, spin-polarised, light settings) on 4 vCPUs (AMD EPYC), summing to 3.6 min.", "r²SCAN+U single point, 33 runs (spin-polarised): from 9 s (14 atoms, 180 k-points, light settings) to 54 s (28 atoms, 288 k-points) on 16 vCPUs, summing to 12 min.", "r²SCAN+U search for the lowest filling of the orbitals, 3 runs (spin-polarised, light settings): from 20 s (14 atoms, 16 k-points) to 30 s (28 atoms, 15 k-points) on 4 vCPUs (AMD EPYC), summing to 73 s.", "r²SCAN+U relaxation, 6 runs (spin-polarised): from 20 s (14 atoms, 128 k-points, 7 steps) to 60 s (28 atoms, 120 k-points, 7 steps) on 16 vCPUs (AMD EPYC), summing to 4.1 min.", "r²SCAN+U single point (14 atoms, 180 k-points, light settings): 23 s on 4 vCPUs (AMD EPYC).", "r²SCAN+U single point with band energies, 3 runs (28 atoms, 128 k-points, spin-polarised): from 26 s (bands at 17 k-points) to 60 s (bands at 149 k-points) on 16 vCPUs (AMD EPYC), summing to 2.4 min.", "Together these used 5.4 vCPU-hours."]}}